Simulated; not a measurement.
{"formula": "Zr2NiIr2CuAl2", "space_group": "P-4m2", "property": "electric field gradients and quadrupole couplings", "method": {"name": "r²SCAN", "program": "our DFT code", "known_error": "These runs use our DFT code's usual PAW data, as the ground state did."}, "notes": ["The gradients are for atoms at rest. Vzz is the tensor's principal value of largest size. A coupling is the size of eQVzz/h, for the isotope's tabulated quadrupole moment Q (Stone, IAEA, INDC(NDS)-0833, 2021). A site's number counts its element's sites in the structure's order.", "Spin–orbit coupling is left out, which can move the gradients at and beside Ir. In our tests it moved some heavy elements' by next to nothing, and Bi's in Bi₂Se₃ by over half."], "caution": "Some of these results are doubtful; see the notes after them.", "structure": {"cell": {"a": 4.426, "c": 6.272}, "sites": [["Zr", "2g", 0, 0.5, 0.2487], ["Ni", "1a", 0, 0, 0], ["Ir", "1b", 0.5, 0.5, 0], ["Ir", "1d", 0, 0, 0.5], ["Cu", "1c", 0.5, 0.5, 0.5], ["Al", "2g", 0, 0.5, 0.7509]], "relaxed_in": "r²SCAN", "starting_structure": "a calculated one from the Open Quantum Materials Database"}, "values": {"sites": {"Zr": {"Vzz_1e21_V_per_m2": -0.45, "asymmetry": 0.81, "isotope": "91Zr", "quadrupole_coupling_size_MHz": 1.93, "highest_NQR_line_MHz": 0.526}, "Ni": {"Vzz_1e21_V_per_m2": -0.25, "asymmetry": 0.21, "isotope": "61Ni", "quadrupole_coupling_size_MHz": 0.997, "highest_NQR_line_MHz": 0.502}, "Ir1": {"Vzz_1e21_V_per_m2": -2.0, "asymmetry": 0.49, "Vzz_axis": "along c", "isotope": "191Ir", "quadrupole_coupling_size_MHz": 39.4, "highest_NQR_line_MHz": 20.5}, "Ir2": {"Vzz_1e21_V_per_m2": 1.37, "asymmetry": 0.19, "Vzz_axis": "along c", "isotope": "191Ir", "quadrupole_coupling_size_MHz": 27.0, "highest_NQR_line_MHz": 13.6}, "Cu": {"Vzz_1e21_V_per_m2": -0.16, "asymmetry": 0.25, "isotope": "63Cu", "quadrupole_coupling_size_MHz": 0.857, "highest_NQR_line_MHz": 0.433}, "Al": {"Vzz_1e21_V_per_m2": -0.15, "asymmetry": 0.93, "isotope": "27Al", "quadrupole_coupling_size_MHz": 0.515, "highest_NQR_line_MHz": 0.138}}}, "ground_state": {"method": "r²SCAN", "program": "our DFT code", "energy_above_hull_meV_per_atom": 48, "magnetic_order": "antiferromagnetic"}, "notes_on_the_results": {"notes": ["By Löwdin's projections in our DFT code, Ir1's d orbitals hold 8.07 electrons, and dxy + dx²−y² − (dxz + dyz)/2 − dz² is −0.03, with z along the axis of Vzz; Ir2's d orbitals hold 8.09 electrons, and dxy + dx²−y² − (dxz + dyz)/2 − dz² is +0.03, with z along the axis of Vzz. These counts move charge from anions to cations, so they compare only between sites with like neighbours, and to about 0.03 electron. A positive imbalance makes Vzz more positive, but uneven p orbitals, which aren't counted, often outweigh it.", "The gradient at Ir1 and Ir2 is less sure than the known error says.", "The gradient at Ni is less sure than the known error says. In our repeats of gradients over 0.3 × 10²¹ V/m² that passed our other checks, our DFT code's and VASP's sizes differed by over a quarter at 17 of 48 sites of Ni, against 4% of the sites of most other elements.", "At Zr, Ni, Cu and Al, a coarser mesh of k-points may change the gradient by up to a quarter, or by 0.04 × 10²¹ V/m² where it is small.", "The gradients are those of the magnetic state, whose order, uneven filling of the orbitals or slight distortion can give a site a gradient or an asymmetry that the structure's symmetry forbids. Where it makes a site's atoms differ, the largest is given. Vzz runs from −0.45 to +0.45 at Zr and from −0.15 to +0.08 at Al. An NQR line leaves out the hyperfine field of that order, which would split it.", "Where the asymmetry is near 1, Vzz's sign and axis say little.", "The remaining notes are on the crystal's structure and ground state.", "Only some starts reach its moments, and DFT often gives such a metal moments that the real one lacks, so this one's may not be real."]}, "run_times": {"this_property": ["Our DFT code, r²SCAN single point with electric field gradients (16 atoms, 768 k-points, spin-polarised): 4.6 min on 16 vCPUs (Intel Xeon).", "Our DFT code, r²SCAN single point with electric field gradients on a coarser k-mesh as a check (16 atoms, 384 k-points, spin-polarised): 2.3 min on 16 vCPUs (Intel Xeon).", "Our DFT code, r²SCAN single point (16 atoms, 384 k-points, spin-polarised): 69 s on 16 vCPUs (AMD EPYC).", "Together these used 2.1 vCPU-hours."]}}